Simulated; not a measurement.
{"formula": "HoIr", "space_group": "Pm-3m", "property": "relaxed structure and ground state", "method": {"name": "MS2", "program": "VASP 6.6.1", "in_general": "The crystal is relaxed with density functional theory in VASP, a plane-wave PAW code, using MS2, a meta-GGA functional, with spin. DFT starts from a learned potential's guess (PET-MAD or PET-OMat) where that lies near the starting structure, and from the starting structure too where the guess goes far. A few collinear magnetic orders are tried wherever a moment survives, and the relaxation keeps the starting symmetry unless such an order lowers it. All this is at 0 K, for perfectly ordered crystals, without zero-point energy, spin–orbit coupling, a Hubbard U or long-range dispersion forces. VASP gives the energies, forces and stresses, and our own optimiser moves the atoms and the cell, with the stress corrected for the finite cutoff. In our tests, runs on one structure settled in states up to 0.17 eV per atom apart, and volumes were up to 8% too small.", "caveats": ["Holding 4f in the core can leave false steps in formation energy against La and Lu, which keep it in the valence. We haven't measured them in MS2. A frozen 4f shell overstates the lanthanides' contraction. In our r²SCAN tests against measured cells, insulators' volumes were typically 2% too large with Pr or Nd and 1 to 2% too small with Dy to Tm, against 0.5% too large with Y, La or Lu.", "Our PAW files hold the 4f electrons of Ho in the core, as those of a trivalent ion, so its 4f moments and levels are left out unless a method treats that shell by name."]}, "notes": ["Ho is calculated as trivalent, with its 4f electrons held in the core, so their moment and levels are left out.", "Holding 4f in the core can leave false steps in formation energy against La and Lu, which keep it in the valence. We haven't measured them in MS2. A frozen 4f shell overstates the lanthanides' contraction. In our r²SCAN tests against measured cells, insulators' volumes were typically 2% too large with Pr or Nd and 1 to 2% too small with Dy to Tm, against 0.5% too large with Y, La or Lu."], "values": {"volume_Å3_per_atom": 18.96, "density_g_per_cm3": 15.64, "formation_energy_eV_per_atom": -0.758, "band_gap_eV": 0.0, "magnetic_order_without_4f_moments": "none"}, "structure": {"cell": {"a": 3.36}, "sites": [["Ho", "1a", 0, 0, 0], ["Ir", "1b", 0.5, 0.5, 0.5]], "relaxed_in": "MS2", "starting_structure": "a measured one from the Crystallography Open Database", "before_relaxation": {"space_group": "Pm-3m", "cell": {"a": 3.383}, "sites": [["Ho", "1a", 0, 0, 0], ["Ir", "1b", 0.5, 0.5, 0.5]]}}, "measured": ["Measured at an unlisted temperature: a = 3.383 Å (Acta Crystallographica 18, 837, 1965; COD 2310186). The relaxed volume is 2.0% smaller."], "notes_on_the_results": {"notes": ["Relaxed HoIr: space group Pm-3m, 2 atoms in the primitive cell, 18.96 Å³ per atom, 15.64 g/cm³", "Neighbours: Ho has 8 Ir at 2.91 Å and 6 Ho at 3.36 Å. Ir has 8 Ho at 2.91 Å and 6 Ir at 3.36 Å.", "Formation energy: −0.758 eV per atom, from hcp Ho (space group P6_3/mmc) and fcc Ir (space group Fm-3m).", "Magnetism: no moments. No lower state came from starting with parallel or opposed spins. The first, coarse run had moments, which died in the relaxation. Ho's 4f moment is left out, since its 4f electrons are held in the core.", "Band gap (MS2): none, so it is a metal. The density of states at the Fermi level, averaged over about 0.1 eV, is 0.41 per eV per atom."]}, "run_times": {"this_calculation": ["VASP, MS2 single point, 8 runs (light settings): from 13 s (2 atoms, 11×11×11 k-mesh) to 2.3 min (4 atoms, 512 k-points, spin-polarised) on 4 vCPUs, summing to 6.6 min.", "The learned potential PET-OMat, finite-difference Hessian to precondition DFT's relaxation, 3 runs (2 atoms): 9 to 11 s each on 4 vCPUs (AMD EPYC), summing to 30 s.", "VASP, MS2 relaxation, 3 runs (2 atoms, 3 steps): from 67 s (2,916 k-points) to 1.9 min (1,372 k-points, spin-polarised) on 4 vCPUs (AMD EPYC), summing to 4.8 min.", "VASP, MS2 single point with band energies (2 atoms, 1,024 k-points, bands at 118 k-points): 36 s on 4 vCPUs (AMD EPYC).", "Together these used 50 vCPU-minutes."]}}